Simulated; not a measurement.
{"material": "P4₁2₁2 Ti₅Si₄(001) on P6/mmm ScB₂(11-20)", "family": "joints between two conductors", "design": {"substrate": "ScB2", "film": "Ti5Si4", "fit": 1}, "method": "One abrupt interface between two stoichiometric slabs in vacuum, at 0 K, with the film strained to the substrate. Indices are on the axes of each space group's standard setting. Each crystal was relaxed beforehand in r²SCAN+rVV10 in VASP. The learned potential PET-MAD ranked its faces and endings, and with D3 chose the arrangement, and but for magnetic metals and some other magnets set the film's thinning and inner displacements and each slab's far face, which DFT holds as they are. r²SCAN+rVV10 in our DFT code (PAW, 480 eV, dipole correction) relaxed up to 6 Å on each side of the interface, and the same atoms of each slab alone, for up to three pairs of endings. The values are those of the pair with the highest work of separation less the cost of its two cuts, which is the potential's less what the bare slabs gain in DFT.", "check_against_measurements": {"summary": "The works were compared with published values for 30 pairs. The 6 pairs of solid elements, whose values rest on estimated surface energies, were 0.27 J/m² off (root mean square), but the 24 of a metal on a carbide, nitride or boride, mostly measured as liquid drops and then raised by 28% (the median by which the solid metals' calculated surface energies exceed their liquids' measured surface tensions), were 1.3 J/m² too high on average, and their differences hardly beat predicting none (1.15 against 1.26 J/m²). The work functions of 41 faces, nearly all of elements, were 0.31 eV off, and 0.11 eV too low on average. Works between other compounds, and the distance, are unchecked. About a fifth of the library was added after this comparison: most of its magnets, ordered alloys and semimetals, every crystal of over 24 atoms, and those with Pr, Nd or a noble gas.", "properties": {"work of separation": {"bar": "missed, with an error in a change of 1.18 J/m², against a bar of 0.45 and 1.44 for predicting no change", "least_change_taken_as_resolved": "1.45 J/m²"}, "contact potential": {"bar": "missed, with an error in a change of 0.41 eV, against a bar of 0.30 and 0.82 for predicting no change", "least_change_taken_as_resolved": "0.45 eV"}}}, "warnings": ["Only those faces of Ti₅Si₄ that have small cells were tried, so it may have one of lower energy.", "Nothing tests how far the two crystals would react in time, or whether this interface could be grown. Other faces, endings or oxygen contents can give very different values."], "caution": "Some of these results are doubtful; see the notes after them.", "substrate": {"formula": "ScB2", "space_group": "P6/mmm", "lattice_lengths_A": [3.143, 3.143, 3.53], "face": "(11-20)", "cells_in_the_ending": 1, "outer_planes_before_relaxing": "ScB₂, ScB₂ at 1.6 Å", "on_the_relaxed_bare_face": "each element's outermost atom lies at a depth of 0.0 Å for Sc and 0.3 Å for B", "bare_work_function_eV": 3.8}, "film": {"formula": "Ti5Si4", "space_group": "P4_12_12", "lattice_lengths_A": [6.679, 6.679, 12.144], "face": "(001)", "cells_in_the_ending": 1, "outer_planes_before_relaxing": "Ti, Ti at 0.4 Å, Si₂ at 0.9 Å, Ti₂ at 1.5 Å", "on_the_relaxed_bare_face": "each element's outermost atom lies at a depth of 0.0 Å for Ti and 0.4 Å for Si", "note": "The lattice lengths are the unstrained crystal's, and the bare levels the strained film's.", "bare_work_function_eV": 3.6}, "fit": "3 cells of Ti₅Si₄(001) on 7 of ScB₂(11-20), with [100] along [1-101], in 134.5 Å² and 276 atoms; the film is strained by +3.7% and −3.0% in the plane and +0.0% along its normal", "values": {"work_of_separation_J_per_m2": 3.57, "shortest_distance_across_A": 1.99, "contact_potential_eV": -0.19}, "standard_errors": {}, "definitions": {"work_of_separation_J_per_m2": "The energy to part the interface into two relaxed slabs, with the film still strained.", "shortest_distance_across_A": "The shortest distance between an atom of the substrate and one of the film.", "contact_potential_eV": "The film's work function less the substrate's, on the bare faces that join."}, "search": ["the learned potential PET-MAD, with D3's dispersion, relaxed 30 placings of 3 pairs of endings, and has a work of separation of 3.90 J/m² for this one", "ScB₂ ends, before relaxing and in one cell of its face, in ScB₂, ScB₂ at 1.6 Å", "Ti₅Si₄ ends, before relaxing and in one cell of its face, in Ti, Ti at 0.4 Å, Si₂ at 0.9 Å, Ti₂ at 1.5 Å", "Ti₅Si₄ is chiral, and the search may have laid it in either hand"], "other_endings": ["in the same DFT with Ti₅Si₄ ending in Si, Ti at 0.4 Å, Ti at 0.8 Å, Ti at 1.2 Å (the cut goes through a plane of Si₂, and leaves it partly filled, with Si), which ranks 0.18 J/m² behind: contact potential +0.22 eV and work of separation 3.54 J/m², with a bare work function of 4.02 eV for Ti₅Si₄ and Si–B nearest across (its joined cell's furthest atom, of Si, moved 2.49 Å; less sure, for a rearranged joined cell)", "in the same DFT with Ti₅Si₄ ending in Ti, Si₂ at 0.5 Å, Ti₂ at 1.1 Å, Si₂ at 1.8 Å, which ranks 0.53 J/m² behind: contact potential +0.59 eV and work of separation 3.02 J/m², with a bare work function of 4.39 eV for Ti₅Si₄ and Si–B nearest across (its joined cell's furthest atom, of Ti, moved 0.90 Å)"], "bonding": "shortest distance across 1.99 Å (Si–B, the film's atom first); contacts within 1.17 times their covalent radii and 0.7 Å of both atoms' shortest: Si–B 5.2 per nm² at 1.99–2.16 Å, Ti–B 20.1 per nm² at 2.05–2.74 Å, Ti–Sc 9.7 per nm² at 2.32–3.49 Å, Si–Sc 3.7 per nm² at 2.63–3.07 Å", "structure": {"cell_A": [[3.53, 5.444, 0.0], [-17.648, 10.889, 0.0], [0.0, 0.0, 38.4]], "symbols": "Sc B B Sc B B Sc B B Sc B B Sc B B Sc B B Sc B B Sc B B Sc B B Sc B B Sc B B Sc B B Sc B B Sc B B Sc B B Sc B B Sc B B Sc B B Sc B B Sc B B Sc B B Sc B B Sc B B Sc B B Sc B B Sc B B Sc B B Sc B B Sc B B Sc B B Sc B B Sc B B Sc B B Sc B B Sc B B Sc B B Sc B B Sc B B Sc B B Sc B B Sc B B Sc B B Sc B B Sc B B Sc B B Sc B B Sc B B Sc B B Sc B B Sc B B Sc B B Sc B B Sc B B Sc B B Sc B B Sc B B Ti Si Si Ti Ti Si Si Ti Ti Ti Si Si Ti Ti Si Si Ti Ti Ti Si Si Ti Ti Si Si Ti Ti Ti Si Si Ti Ti Si Si Ti Ti Ti Si Si Ti Ti Si Si Ti Ti Ti Si Si Ti Ti Si Si Ti Ti Ti Si Si Ti Ti Si Si Ti Ti Ti Si Si Ti Ti Si Si Ti Ti Ti Si Si Ti Ti Si Si Ti Ti Ti Si Si Ti Ti Si Si Ti Ti Ti Si Si Ti Ti Si Si Ti Ti Ti Si Si Ti Ti Si Si Ti Ti", "substrate_atoms": 168, "positions_from_the_learned_potential_A": [[-14.12, 13.61, 7.33], [-12.35, 11.7, 7.56], [-15.88, 10.08, 7.56], [-14.12, 10.89, 9.01], [-12.35, 14.49, 8.93], [-12.35, 12.73, 8.94], [-14.12, 13.61, 10.51], [-12.35, 11.8, 10.53], [-15.88, 9.98, 10.53], [-14.12, 10.89, 12.08], [-12.35, 14.52, 12.08], [-12.35, 12.7, 12.08], [-14.12, 13.61, 13.64], [-12.36, 11.79, 13.64], [-15.88, 9.98, 13.65], [-14.11, 10.88, 15.22], [-12.34, 14.51, 15.21], [-12.36, 12.69, 15.21], [-14.1, 13.59, 16.76], [-12.35, 11.75, 16.78], [-15.84, 9.97, 16.8], [-14.08, 10.81, 18.52], [-12.31, 14.43, 18.36], [-12.33, 12.7, 18.29], [-10.59, 13.61, 7.33], [-8.82, 11.7, 7.56], [-12.35, 10.08, 7.56], [-10.59, 10.89, 9.01], [-12.35, 9.05, 8.93], [-8.82, 12.73, 8.94], [-10.59, 13.61, 10.51], [-8.82, 11.8, 10.53], [-12.35, 9.98, 10.53], [-10.59, 10.89, 12.08], [-12.35, 9.07, 12.08], [-8.82, 12.7, 12.08], [-10.59, 13.61, 13.63], [-8.83, 11.79, 13.62], [-12.36, 9.98, 13.64], [-10.6, 10.88, 15.18], [-12.36, 9.06, 15.18], [-8.83, 12.7, 15.16], [-10.61, 13.59, 16.74], [-8.82, 11.77, 16.69], [-12.34, 9.97, 16.77], [-10.57, 10.81, 18.34], [-12.43, 9.0, 18.23], [-8.9, 12.66, 18.13], [-7.06, 8.16, 7.33], [-5.29, 6.25, 7.56], [-5.29, 10.08, 7.56], [-7.06, 5.44, 9.01], [-5.29, 9.05, 8.93], [-5.3, 7.28, 8.94], [-7.06, 8.17, 10.51], [-5.29, 6.35, 10.53], [-5.29, 9.98, 10.53], [-7.06, 5.44, 12.08], [-5.29, 9.07, 12.08], [-5.29, 7.26, 12.08], [-7.06, 8.17, 13.64], [-5.3, 6.35, 13.65], [-5.29, 9.99, 13.64], [-7.07, 5.47, 15.23], [-5.29, 9.09, 15.21], [-5.3, 7.28, 15.21], [-7.03, 8.2, 16.8], [-5.33, 6.37, 16.8], [-5.3, 10.03, 16.8], [-7.1, 5.63, 18.57], [-5.15, 9.16, 18.28], [-5.16, 7.36, 18.3], [-10.59, 8.16, 7.33], [-8.82, 6.25, 7.56], [-8.82, 10.08, 7.56], [-7.06, 10.89, 9.01], [-8.82, 9.05, 8.93], [-8.82, 7.28, 8.94], [-10.59, 8.17, 10.51], [-8.82, 6.35, 10.53], [-8.82, 9.98, 10.53], [-7.06, 10.89, 12.08], [-8.82, 9.07, 12.08], [-8.82, 7.26, 12.08], [-10.59, 8.17, 13.62], [-8.82, 6.35, 13.63], [-8.82, 9.98, 13.62], [-7.05, 10.89, 15.18], [-8.82, 9.07, 15.14], [-8.82, 7.27, 15.17], [-10.62, 8.16, 16.72], [-8.84, 6.38, 16.77], [-8.83, 10.0, 16.64], [-7.13, 10.89, 18.39], [-8.84, 9.12, 18.01], [-8.87, 7.33, 18.13], [-3.53, 8.16, 7.33], [-1.76, 6.25, 7.56], [-5.29, 4.63, 7.56], [-3.53, 5.44, 9.01], [-5.29, 3.6, 8.93], [-1.77, 7.28, 8.94], [-3.53, 8.17, 10.51], [-1.76, 6.35, 10.53], [-5.29, 4.53, 10.53], [-3.53, 5.44, 12.08], [-5.29, 3.63, 12.08], [-1.76, 7.26, 12.08], [-3.53, 8.17, 13.64], [-1.77, 6.35, 13.64], [-5.3, 4.54, 13.65], [-3.54, 5.45, 15.2], [-5.31, 3.64, 15.21], [-1.77, 7.26, 15.2], [-3.51, 8.21, 16.76], [-1.77, 6.35, 16.75], [-5.32, 4.55, 16.78], [-3.6, 5.47, 18.15], [-5.33, 3.57, 18.31], [-1.8, 7.24, 18.34], [0.0, 2.72, 7.33], [-15.88, 11.7, 7.56], [1.77, 4.63, 7.56], [-17.65, 10.89, 9.01], [1.77, 3.6, 8.93], [-15.88, 12.73, 8.94], [0.0, 2.72, 10.51], [-15.88, 11.8, 10.53], [1.77, 4.53, 10.53], [-0.0, 0.0, 12.08], [1.76, 3.63, 12.08], [-15.88, 12.7, 12.08], [0.0, 2.72, 13.64], [-15.88, 11.79, 13.65], [1.76, 4.54, 13.64], [-14.11, 16.33, 15.2], [1.76, 3.62, 15.2], [-15.87, 12.7, 15.21], [-0.01, 2.73, 16.79], [-15.87, 11.78, 16.77], [1.76, 4.54, 16.74], [-17.55, 10.87, 18.21], [1.77, 3.68, 18.32], [-15.9, 12.76, 18.33], [-3.53, 2.72, 7.33], [1.77, 6.25, 7.56], [-1.76, 4.63, 7.56], [0.0, 5.44, 9.01], [-1.76, 3.6, 8.93], [-1.77, 1.84, 8.94], [-3.53, 2.72, 10.51], [1.76, 6.35, 10.53], [-1.76, 4.53, 10.53], [-0.0, 5.44, 12.08], [-1.76, 3.63, 12.08], [-1.76, 1.81, 12.08], [-3.53, 2.73, 13.64], [1.76, 6.35, 13.64], [-1.77, 4.54, 13.64], [-0.0, 5.44, 15.2], [-1.77, 3.62, 15.2], [-1.77, 1.81, 15.2], [-3.53, 2.7, 16.79], [1.78, 6.35, 16.76], [-1.78, 4.51, 16.76], [-0.02, 5.44, 18.27], [-1.79, 3.59, 18.38], [-1.74, 1.79, 18.37], [-13.54, 10.36, 30.96], [-10.96, 10.85, 31.07], [-6.65, 11.68, 30.65], [-11.75, 13.05, 30.2], [-10.57, 8.59, 30.12], [-12.99, 8.45, 29.5], [-8.11, 8.65, 29.44], [-8.82, 11.27, 29.15], [-11.89, 10.67, 28.64], [-14.87, 10.07, 28.18], [-10.73, 12.8, 27.86], [-9.74, 9.16, 27.73], [-12.01, 8.34, 27.14], [-13.14, 12.84, 27.1], [-7.47, 11.57, 26.55], [-13.06, 10.45, 26.36], [-10.3, 11.02, 26.0], [-11.03, 13.96, 25.6], [-9.42, 7.86, 25.23], [-8.72, 12.73, 24.75], [-12.56, 12.04, 24.65], [-7.65, 10.56, 24.01], [-12.36, 9.63, 23.98], [-9.91, 9.62, 23.33], [-14.98, 9.74, 23.39], [-10.64, 12.34, 22.93], [-11.1, 7.47, 22.29], [-7.72, 8.07, 22.31], [-8.73, 10.73, 21.41], [-13.43, 9.17, 21.77], [-11.24, 9.98, 21.06], [-6.16, 10.32, 21.06], [-12.31, 12.11, 20.34], [-11.23, 7.88, 19.61], [-10.32, 13.39, 19.69], [-8.83, 8.5, 19.95], [-7.66, 6.74, 30.96], [-5.08, 7.22, 31.07], [-0.77, 8.05, 30.65], [-5.87, 9.42, 30.2], [-4.69, 4.96, 30.12], [-7.1, 4.82, 29.5], [-2.23, 5.02, 29.44], [-2.93, 7.64, 29.15], [-6.01, 7.04, 28.64], [-8.98, 6.44, 28.18], [-4.84, 9.17, 27.86], [-3.86, 5.53, 27.73], [-6.13, 4.71, 27.14], [-7.25, 9.21, 27.1], [-1.59, 7.94, 26.55], [-7.18, 6.82, 26.36], [-4.41, 7.39, 26.0], [-5.15, 10.33, 25.6], [-3.54, 4.23, 25.23], [-2.8, 9.15, 24.85], [-6.64, 8.41, 24.7], [-1.79, 6.94, 24.26], [-6.5, 6.01, 23.97], [-4.05, 6.12, 23.57], [-8.97, 6.03, 23.25], [-4.62, 8.76, 23.09], [-5.09, 3.93, 22.53], [-2.06, 4.54, 22.51], [-2.6, 7.13, 21.91], [-7.21, 5.26, 21.55], [-5.1, 6.64, 21.21], [-3.48, 2.48, 19.91], [-6.36, 8.22, 19.69], [-5.02, 4.47, 20.11], [-3.5, 8.33, 19.84], [-2.4, 5.36, 20.12], [-1.78, 3.11, 30.96], [0.81, 3.59, 31.07], [-12.53, 15.31, 30.65], [0.02, 5.79, 30.2], [-16.45, 12.22, 30.12], [-1.22, 1.19, 29.5], [-13.99, 12.28, 29.44], [-14.7, 14.9, 29.15], [-0.13, 3.41, 28.64], [-3.1, 2.81, 28.18], [1.04, 5.54, 27.86], [-15.63, 12.79, 27.73], [-0.25, 1.08, 27.14], [-1.37, 5.58, 27.1], [-13.36, 15.2, 26.55], [-1.3, 3.19, 26.36], [1.47, 3.76, 26.0], [0.74, 6.7, 25.6], [-15.3, 11.49, 25.23], [3.06, 5.51, 24.87], [-0.77, 4.78, 24.74], [-13.59, 14.2, 24.15], [-0.66, 2.39, 24.1], [-15.89, 13.37, 23.61], [-3.2, 2.4, 23.34], [1.22, 5.13, 23.16], [-17.08, 11.32, 22.53], [-14.05, 11.85, 22.17], [-14.72, 14.51, 21.88], [-1.5, 1.99, 21.78], [-0.07, 2.91, 19.86], [-12.35, 14.78, 20.98], [-0.16, 5.38, 21.05], [-16.0, 11.84, 20.27], [2.16, 5.41, 20.31], [-14.24, 13.61, 19.6]], "relaxed_positions_A": [[-14.12, 13.61, 7.33], [-12.35, 11.7, 7.56], [-15.88, 10.08, 7.56], [-14.12, 10.89, 9.01], [-12.35, 14.49, 8.93], [-12.35, 12.73, 8.94], [-14.12, 13.61, 10.51], [-12.35, 11.8, 10.53], [-15.88, 9.98, 10.53], [-14.12, 10.89, 12.08], [-12.35, 14.52, 12.08], [-12.35, 12.7, 12.08], [-14.12, 13.61, 13.66], [-12.36, 11.8, 13.65], [-15.88, 9.98, 13.66], [-14.11, 10.89, 15.23], [-12.34, 14.52, 15.22], [-12.35, 12.69, 15.22], [-14.09, 13.61, 16.79], [-12.33, 11.76, 16.79], [-15.84, 9.99, 16.81], [-14.08, 10.84, 18.51], [-12.29, 14.47, 18.38], [-12.31, 12.71, 18.32], [-10.59, 13.61, 7.33], [-8.82, 11.7, 7.56], [-12.35, 10.08, 7.56], [-10.59, 10.89, 9.01], [-12.35, 9.05, 8.93], [-8.82, 12.73, 8.94], [-10.59, 13.61, 10.51], [-8.82, 11.8, 10.53], [-12.35, 9.98, 10.53], [-10.59, 10.89, 12.08], [-12.35, 9.07, 12.08], [-8.82, 12.7, 12.08], [-10.59, 13.61, 13.64], [-8.82, 11.79, 13.63], [-12.36, 9.98, 13.64], [-10.59, 10.88, 15.2], [-12.35, 9.07, 15.2], [-8.82, 12.7, 15.18], [-10.6, 13.59, 16.77], [-8.83, 11.77, 16.71], [-12.34, 9.99, 16.78], [-10.55, 10.82, 18.38], [-12.42, 9.03, 18.24], [-8.89, 12.69, 18.17], [-7.06, 8.16, 7.33], [-5.29, 6.25, 7.56], [-5.29, 10.08, 7.56], [-7.06, 5.44, 9.01], [-5.29, 9.05, 8.93], [-5.3, 7.28, 8.94], [-7.06, 8.17, 10.51], [-5.29, 6.35, 10.53], [-5.29, 9.98, 10.53], [-7.06, 5.44, 12.08], [-5.29, 9.07, 12.08], [-5.29, 7.26, 12.08], [-7.06, 8.17, 13.65], [-5.3, 6.35, 13.66], [-5.29, 9.99, 13.65], [-7.07, 5.46, 15.25], [-5.3, 9.09, 15.22], [-5.31, 7.27, 15.23], [-7.04, 8.19, 16.8], [-5.32, 6.37, 16.81], [-5.3, 10.03, 16.81], [-7.1, 5.58, 18.56], [-5.16, 9.14, 18.3], [-5.19, 7.34, 18.32], [-10.59, 8.16, 7.33], [-8.82, 6.25, 7.56], [-8.82, 10.08, 7.56], [-7.06, 10.89, 9.01], [-8.82, 9.05, 8.93], [-8.82, 7.28, 8.94], [-10.59, 8.17, 10.51], [-8.82, 6.35, 10.53], [-8.82, 9.98, 10.53], [-7.06, 10.89, 12.08], [-8.82, 9.07, 12.08], [-8.82, 7.26, 12.08], [-10.58, 8.17, 13.64], [-8.82, 6.35, 13.64], [-8.82, 9.98, 13.62], [-7.05, 10.89, 15.21], [-8.82, 9.08, 15.16], [-8.82, 7.27, 15.18], [-10.61, 8.15, 16.75], [-8.84, 6.37, 16.78], [-8.83, 9.99, 16.68], [-7.14, 10.91, 18.44], [-8.84, 9.1, 18.07], [-8.87, 7.31, 18.18], [-3.53, 8.16, 7.33], [-1.76, 6.25, 7.56], [-5.29, 4.63, 7.56], [-3.53, 5.44, 9.01], [-5.29, 3.6, 8.93], [-1.77, 7.28, 8.94], [-3.53, 8.17, 10.51], [-1.76, 6.35, 10.53], [-5.29, 4.53, 10.53], [-3.53, 5.44, 12.08], [-5.29, 3.63, 12.08], [-1.76, 7.26, 12.08], [-3.53, 8.17, 13.65], [-1.77, 6.35, 13.65], [-5.3, 4.54, 13.66], [-3.54, 5.44, 15.23], [-5.3, 3.64, 15.22], [-1.77, 7.26, 15.21], [-3.52, 8.19, 16.79], [-1.78, 6.36, 16.77], [-5.32, 4.55, 16.81], [-3.6, 5.48, 18.2], [-5.34, 3.57, 18.35], [-1.8, 7.24, 18.38], [0.0, 2.72, 7.33], [-15.88, 11.7, 7.56], [1.77, 4.63, 7.56], [-17.65, 10.89, 9.01], [1.77, 3.6, 8.93], [-15.88, 12.73, 8.94], [0.0, 2.72, 10.51], [-15.88, 11.8, 10.53], [1.77, 4.53, 10.53], [0.0, 0.0, 12.08], [1.76, 3.63, 12.08], [-15.88, 12.7, 12.08], [0.0, 2.72, 13.65], [-15.88, 11.79, 13.66], [1.77, 4.54, 13.65], [-14.11, 16.34, 15.24], [1.77, 3.63, 15.22], [-15.87, 12.71, 15.23], [-0.0, 2.73, 16.82], [-15.86, 11.8, 16.8], [1.78, 4.55, 16.78], [-17.54, 10.89, 18.27], [1.77, 3.69, 18.38], [-15.88, 12.77, 18.38], [-3.53, 2.72, 7.33], [1.77, 6.25, 7.56], [-1.76, 4.63, 7.56], [0.0, 5.44, 9.01], [-1.76, 3.6, 8.93], [-1.77, 1.84, 8.94], [-3.53, 2.72, 10.51], [1.76, 6.35, 10.53], [-1.76, 4.53, 10.53], [0.0, 5.44, 12.08], [-1.76, 3.63, 12.08], [-1.76, 1.81, 12.08], [-3.53, 2.72, 13.65], [1.77, 6.35, 13.65], [-1.76, 4.54, 13.65], [-0.0, 5.45, 15.24], [-1.77, 3.63, 15.22], [-1.76, 1.82, 15.22], [-3.53, 2.7, 16.81], [1.78, 6.35, 16.78], [-1.78, 4.52, 16.78], [-0.02, 5.44, 18.31], [-1.78, 3.61, 18.4], [-1.75, 1.79, 18.4], [-13.55, 10.33, 31.03], [-10.97, 10.82, 31.14], [-6.66, 11.65, 30.73], [-11.76, 13.01, 30.27], [-10.58, 8.56, 30.2], [-13.0, 8.42, 29.58], [-8.12, 8.62, 29.51], [-8.83, 11.24, 29.22], [-11.9, 10.64, 28.71], [-14.88, 10.03, 28.26], [-10.74, 12.76, 27.94], [-9.76, 9.13, 27.8], [-12.02, 8.3, 27.21], [-13.15, 12.8, 27.17], [-7.48, 11.54, 26.63], [-13.07, 10.42, 26.43], [-10.31, 10.99, 26.08], [-11.04, 13.93, 25.68], [-9.43, 7.83, 25.3], [-8.71, 12.7, 24.83], [-12.56, 12.01, 24.71], [-7.65, 10.52, 24.08], [-12.38, 9.6, 24.07], [-9.93, 9.6, 23.43], [-14.99, 9.7, 23.45], [-10.62, 12.27, 23.01], [-11.11, 7.45, 22.36], [-7.75, 8.1, 22.44], [-8.74, 10.67, 21.53], [-13.41, 9.07, 21.86], [-11.24, 9.95, 21.14], [-6.19, 10.21, 21.16], [-12.28, 12.1, 20.39], [-11.25, 7.9, 19.63], [-10.36, 13.46, 19.68], [-8.85, 8.45, 20.02], [-7.67, 6.7, 31.03], [-5.09, 7.19, 31.14], [-0.78, 8.02, 30.73], [-5.88, 9.38, 30.27], [-4.7, 4.93, 30.2], [-7.11, 4.79, 29.58], [-2.24, 4.99, 29.51], [-2.95, 7.61, 29.22], [-6.02, 7.01, 28.71], [-8.99, 6.4, 28.26], [-4.85, 9.14, 27.94], [-3.87, 5.5, 27.8], [-6.14, 4.68, 27.21], [-7.26, 9.17, 27.17], [-1.6, 7.91, 26.63], [-7.19, 6.79, 26.43], [-4.42, 7.36, 26.08], [-5.16, 10.3, 25.68], [-3.55, 4.2, 25.3], [-2.81, 9.12, 24.91], [-6.65, 8.38, 24.78], [-1.81, 6.91, 24.3], [-6.51, 5.99, 24.04], [-4.08, 6.09, 23.63], [-8.98, 6.01, 23.32], [-4.65, 8.73, 23.13], [-5.09, 3.89, 22.6], [-2.1, 4.54, 22.56], [-2.66, 7.13, 21.96], [-7.21, 5.21, 21.6], [-5.14, 6.64, 21.24], [-3.45, 2.47, 19.91], [-6.39, 8.21, 19.66], [-5.01, 4.45, 20.17], [-3.55, 8.33, 19.87], [-2.38, 5.34, 20.17], [-1.79, 3.07, 31.03], [0.79, 3.56, 31.14], [-12.55, 15.28, 30.73], [0.01, 5.76, 30.27], [-16.46, 12.19, 30.2], [-1.23, 1.16, 29.58], [-14.0, 12.25, 29.51], [-14.71, 14.87, 29.22], [-0.14, 3.38, 28.71], [-3.11, 2.78, 28.26], [1.03, 5.51, 27.94], [-15.64, 12.76, 27.8], [-0.26, 1.05, 27.21], [-1.38, 5.54, 27.17], [-13.37, 15.16, 26.63], [-1.31, 3.16, 26.43], [1.46, 3.73, 26.08], [0.73, 6.67, 25.68], [-15.31, 11.46, 25.3], [3.07, 5.48, 24.93], [-0.78, 4.75, 24.8], [-13.61, 14.17, 24.19], [-0.68, 2.35, 24.15], [-15.9, 13.33, 23.68], [-3.2, 2.37, 23.43], [1.22, 5.08, 23.21], [-17.11, 11.3, 22.56], [-14.01, 11.8, 22.24], [-14.75, 14.45, 21.9], [-1.52, 2.0, 21.81], [-0.04, 2.94, 19.92], [-12.35, 14.82, 21.04], [-0.17, 5.44, 21.14], [-15.93, 11.87, 20.33], [2.13, 5.36, 20.36], [-14.17, 13.62, 19.62]], "largest_force_eV_per_A": 0.042}, "notes_on_the_results": {"warnings": ["The joined cell has rearranged, moving an atom of Ti in Ti₅Si₄ by 1.6 Å, and another search could end elsewhere.", "The crystals have begun to react or mix, and the values include that. These atoms have lost at least half of their shortest bonds to their own crystal, and are bonded to the other: 1 Ti of Ti₅Si₄ (from Si to B)."]}, "run_times": ["structure search with the learned potential PET-MAD and D3 (276 atoms): 535 s on 16 vCPUs (AMD EPYC).", "r²SCAN+rVV10 relaxation of a slab in our DFT code, 7 runs (108 to 276 atoms): 216 to 3,472 s each on 16 vCPUs (AMD EPYC, Intel Xeon).", "r²SCAN+rVV10 single point of a slab in our DFT code, 3 runs (276 atoms): 201 to 511 s each on 60 vCPUs (Intel Xeon).", "r²SCAN+rVV10 single point of a slab in our DFT code, 4 runs (108 to 168 atoms): 117 to 175 s each on 16 vCPUs (AMD EPYC, Intel Xeon)."]}